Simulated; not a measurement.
{"formula": "V2CrCoIr2Al2", "space_group": "P-4m2", "property": "relaxed structure and formation energy", "method": {"name": "r²SCAN", "program": "dft", "known_error": "On magnetic metals in our tests, it missed measured formation enthalpies by 0.08 eV per atom and volumes by 2% on average. Its competing phases and elements may have used any of our builds. Put on one zero, their energies agreed within 0.13 meV per atom in nine of ten, but about one magnetic run in fifty ended in another state."}, "notes": ["A learned potential took the relaxation's first steps, and DFT finished it. No distortion of lower symmetry was looked for, except any that an order of spins or orbitals brings, so the crystal may be unstable against one.", "The values with spin–orbit coupling rest on a further run, with no atom moved and the spins started along c. All the others leave it out.", "The hull is built from a list of measured and predicted phases of these elements, in the same method. Most of those were relaxed by a learned potential and then loosely by DFT, which in a few left the potential's cell as it was.", "In our tests the cohesive energies of 22 transition metals missed by 0.4 eV per atom on average, and a compound carries its elements' errors in proportion.", "The states at the Fermi level are averaged over about 0.1 eV.", "A label such as Ir1 counts that element's sites, in the structure's order.", "Our list of phases has no other structure of this formula, so none was compared.", "r²SCAN puts the magnetic metals Cr, Fe and Co too low in energy beside many of their compounds, so one that has been made can seem unstable, most of all where that element is among its competing phases. In our tests, the formation energies of CoSb, Co₂P, Zr₂Co, HfCo₂, FeGe, FeSi and Cr₃Si lay about 0.1 to 0.2 eV per atom above measured ones, but those of Pt's alloys with Cr or Fe (CrPt₃, FePt, FePt₃ and Fe₃Pt) lay about as far below.", "r²SCAN can give a metal moments that are too large, or that the real one lacks, and can choose the wrong order."], "structure": {"cell": {"a": 4.191, "c": 5.963}, "sites": [["V", "2g", 0, 0.5, 0.2452], ["Cr", "1a", 0, 0, 0], ["Co", "1c", 0.5, 0.5, 0.5], ["Ir", "1b", 0.5, 0.5, 0], ["Ir", "1d", 0, 0, 0.5], ["Al", "2g", 0, 0.5, 0.7397]], "relaxed_in": "r²SCAN", "before_relaxation": {"source": "a calculated one from the Open Quantum Materials Database", "space_group": "P-4m2", "cell": {"a": 4.158, "c": 6.037}, "sites": [["V", "2g", 0, 0.5, 0.2371], ["Cr", "1a", 0, 0, 0], ["Co", "1c", 0.5, 0.5, 0.5], ["Ir", "1b", 0.5, 0.5, 0], ["Ir", "1d", 0, 0, 0.5], ["Al", "2g", 0, 0.5, 0.7409]]}}, "values": {"formation_energy_eV_per_atom": -0.627, "energy_above_hull_meV_per_atom": 13, "cohesive_energy_eV_per_atom": 5.5, "band_gap_eV": 0.0, "states_at_fermi_level_per_eV_per_atom": 0.37, "unenhanced_sommerfeld_coefficient_mJ_per_K2_per_mol_of_atoms": 0.88, "density_g_per_cm3": 10.32, "volume_Å3_per_atom": 13.09, "magnetic_order": "ferrimagnetic", "kind_of_order_is_decided_in_this_method": true, "net_moment_μB_per_formula_unit": 1.0, "formation_energy_with_spin_orbit_eV_per_atom": -0.623, "band_gap_with_spin_orbit_eV": 0.0, "states_at_fermi_level_with_spin_orbit_per_eV_per_atom": 0.38, "dimensions_of_bonding": 3, "is_polar": false, "nearest_neighbours_Å": {"Co–Al": 2.54, "Ir–Al": 2.54, "V–Cr": 2.56, "V–Ir": 2.56}, "neighbours": {"V": "2 Cr at 2.56 Å, 4 Ir (2 at 2.56 and 2 at 2.59 Å), 2 Co at 2.59 Å and 6 Al (1 at 2.95, 4 at 2.96 and 1 at 3.01 Å)", "Cr": "4 V at 2.56 Å, 4 Al at 2.61 Å and 6 Ir (4 at 2.96 and 2 at 2.98 Å)", "Co": "4 Al at 2.54 Å, 4 V at 2.59 Å and 6 Ir (4 at 2.96 and 2 at 2.98 Å)", "Ir1": "4 V at 2.56 Å, 4 Al at 2.61 Å, 4 Cr at 2.96 Å and 2 Co at 2.98 Å", "Ir2": "4 Al at 2.54 Å, 4 V at 2.59 Å, 4 Co at 2.96 Å and 2 Cr at 2.98 Å", "Al": "2 Co at 2.54 Å, 4 Ir (2 at 2.54 and 2 at 2.61 Å), 2 Cr at 2.61 Å and 6 V (1 at 2.95, 4 at 2.96 and 1 at 3.01 Å)"}, "lowest_mixture_of_other_formulas": [{"formula": "CoIr5Al6", "space_group": "Cmmm", "share_of_atoms": 0.429, "formation_energy_eV_per_atom": -0.97, "structure_is_from": "Alexandria"}, {"formula": "V3Ir", "space_group": "Pm-3n", "share_of_atoms": 0.286, "formation_energy_eV_per_atom": -0.563, "structure_is_from": "the Materials Project"}, {"formula": "Co2VAl", "space_group": "Fm-3m", "share_of_atoms": 0.143, "formation_energy_eV_per_atom": -0.439, "structure_is_from": "the Materials Project"}, {"formula": "Cr", "share_of_atoms": 0.125}, {"formula": "Co", "share_of_atoms": 0.018}], "energy_above_that_mixture_meV_per_atom": 13}, "notes_on_the_results": {"notes": ["The formation energy is relative to bcc V, antiferromagnetic bcc Cr, ferromagnetic fcc Co (lower in r²SCAN than its usual form), fcc Ir and fcc Al."]}, "run_times": {"relaxation_and_ground_state": ["The learned potential PET-OMat, first guess at the structure, which DFT may not use (8 atoms): 9 s on 4 vCPUs (AMD EPYC).", "r²SCAN single point (8 atoms, 96 k-points, spin-polarised): 2.0 min on 4 vCPUs (AMD EPYC).", "r²SCAN relaxation (8 atoms, 392 k-points, spin-polarised, 5 steps): 14 s on 16 vCPUs (AMD EPYC).", "r²SCAN single point, 16 runs: from 10 s (8 atoms, 294 k-points, light settings) to 43 s (16 atoms, 144 k-points, spin-polarised, light settings) on 4 vCPUs (AMD EPYC), summing to 5.8 min.", "r²SCAN single point, 5 runs (16 atoms, spin-polarised, light settings): from 18 s (150 k-points) to 30 s (128 k-points) on 16 vCPUs (AMD EPYC), summing to 2.0 min.", "r²SCAN relaxation, with its SCF unconverged (8 atoms, 288 k-points, spin-polarised, 1 step): 92 s on 16 vCPUs (AMD EPYC).", "r²SCAN relaxation (8 atoms, 288 k-points, spin-polarised, 8 steps): 4.5 min on 16 vCPUs (AMD EPYC).", "r²SCAN single point with band energies (8 atoms, 810 k-points, bands at 207 k-points, spin-polarised): 18 s on 16 vCPUs (AMD EPYC).", "r²SCAN single point with band energies (8 atoms, 810 k-points, bands at 12 k-points, spin-polarised): 34 s on 4 vCPUs (AMD EPYC).", "r²SCAN single point with density of states (8 atoms, 245 k-points, 1,960-point k-mesh for the density of states, spin-polarised): 12 s on 16 vCPUs (AMD EPYC).", "r²SCAN+SOC single point with density of states (8 atoms, 245 k-points, 1,960-point k-mesh for the density of states): 38 s on 16 vCPUs (AMD EPYC).", "Together these used 3.1 vCPU-hours."]}}